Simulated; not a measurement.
{"formula": "CdS", "space_group": "F-43m", "property": "relaxed structure and ground state", "method": {"name": "OFR2", "program": "VASP 6.6.1", "in_general": "The crystal is relaxed with density functional theory in VASP, a plane-wave PAW code, using OFR2, a meta-GGA functional that takes the density's Laplacian in place of the orbitals' kinetic energy, with spin. DFT starts from a learned potential's guess (PET-MAD or PET-OMat) where that lies near the starting structure, and from the starting structure too where the guess goes far. A few collinear magnetic orders are tried wherever a moment survives, and the relaxation keeps the starting symmetry unless such an order lowers it. All this is at 0 K, for perfectly ordered crystals, without zero-point energy, spin–orbit coupling, a Hubbard U or long-range dispersion forces. VASP gives the energies, forces and stresses, and our own optimiser moves the atoms and the cell, with the stress corrected for the finite cutoff. In our tests 14 of 17 magnets with up to four atoms gave a result, for 4 to 38 core-hours each, and most larger ones hadn't after three hours on 16 CPUs. Its stress missed its energy's slope by enough to move the volumes of elemental H, Mn and Fe by 4 to 5%, and its forces on Zr were noisy by up to 0.08 eV/Å. Two elements that it doesn't take here converged in it to energies that seem too low by over 0.1 eV per atom, and a compound could do the same.", "caveats": ["In our tests this functional took one or more elements, which it isn't run on, to energies that seem too low by over 0.1 eV per atom. A compound could do the same."]}, "structure": {"cell": {"a": 5.836}, "sites": [["Cd", "4a", 0, 0, 0], ["S", "4c", 0.25, 0.25, 0.25]], "relaxed_in": "OFR2", "starting_structure": "a measured one from the Crystallography Open Database", "before_relaxation": {"space_group": "F-43m", "cell": {"a": 5.81}, "sites": [["Cd", "4a", 0, 0, 0], ["S", "4c", 0.25, 0.25, 0.25]]}}, "values": {"volume_Å3_per_atom": 24.85, "density_g_per_cm3": 4.83, "formation_energy_eV_per_atom": -0.711, "band_gap_eV": 1.18, "least_direct_gap_eV": 1.18, "magnetic_order": "none"}, "measured": ["Measured at an unlisted temperature: a = 5.810 Å (Angewandte Chemie (German Edition) 46, 538, 1933; COD 1011251). Cells that old were often given in kX units, and so may be 0.2% too short. The relaxed volume is 1.4% larger."], "notes_on_the_results": {"notes": ["Relaxed CdS: space group F-43m, 2 atoms in the primitive cell, 24.85 Å³ per atom, 4.83 g/cm³", "Neighbours: Cd has 4 S at 2.53 Å [CdS₄ tetrahedron]. S has 4 Cd at 2.53 Å.", "Formation energy: −0.711 eV per atom, from hcp Cd (space group P6_3/mmc) and orthorhombic S₈ (space group Fddd).", "Magnetism: no moments survive from a start with parallel spins.", "Band gap (OFR2): 1.18 eV, direct, at Γ."]}, "run_times": {"this_calculation": ["VASP, OFR2 single point, 2 runs (2 atoms): 24 s (5×5×5 k-mesh, spin-polarised, light settings) and 25 s (7×7×7 k-mesh) on 4 vCPUs (AMD EPYC).", "The learned potential PET-OMat, finite-difference Hessian to precondition DFT's relaxation (2 atoms): 8 s on 4 vCPUs (AMD EPYC).", "VASP, OFR2 relaxation (2 atoms, 5×5×5 k-mesh, 2 steps): 29 s on 4 vCPUs (Intel Xeon).", "VASP, OFR2 single point with band energies (2 atoms, 6×6×6 k-mesh, bands at 47 k-points): 49 s on 4 vCPUs (Intel Xeon).", "Together these used 9.0 vCPU-minutes."]}}